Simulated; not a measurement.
{"material": "amorphous Hf₀.₆Ga₀.₄O₁.₈ on GaN", "family": "amorphous insulators on GaN and silicon carbide", "design": {"channel": "GaN", "host": "Hf", "guest": "Ga", "share": 0.4, "nitrogen": 0}, "what": "one cell of amorphous Hf₀.₆Ga₀.₄O₁.₈", "formula": "Ga16Hf24O72", "method": "Quenched from the melt with the learned potential PET-MAD, which also gave the vibrations, and relaxed with its cell in r²SCAN (our DFT code). The gap with vibrations is from one snapshot, so its difference from the gap at rest is noisy. A gap is at Γ. It passes over one filled level for every 20 anions, and up to as many empty ones that are spread over fewer than ten atoms. The optical permittivity is from r²SCAN in VASP.", "check_against_measurements": {"summary": "Barriers for holes were compared with 18 photoemission values from three groups, mostly of simple oxides on GaN. A change of insulator within one group's values was 0.63 eV off, against 1.03 eV for predicting no change, but among the metal oxides alone it was hardly better than predicting no change. Barriers for electrons failed the same check (1.6 eV off, no better than no change), and oxynitrides, the interface's own dipole and the other properties are unchecked.", "properties": {"barrier for holes": {"bar": "missed, with an error in a change of 0.63 eV, where 0.5 was allowed and predicting no change gives 1.03", "least_change_taken_as_resolved": "0.65 eV"}}, "failed": {"barrier for electrons": "an error in a change of 1.63 eV, against a bar of 0.50 and 1.60 for predicting no change"}}, "caveats": ["The hybrid's gaps of these glasses can miss those of real films by about 2 eV either way. Silica's is 9.9 eV against a measured 8.9 (Afanas'ev and Stesmans, 2000), and MgO's barriers on GaN are 2.3 eV for holes and 0.1 for electrons, against a measured 1.2 and 2.8 (Supardan and colleagues, 2019)."], "caution": "Some of these results are doubtful; see the notes after them.", "quench_ps": 14.4, "partly_crystallised": false, "density_g_cm3": 7.501, "optical_permittivity_zz": 3.884, "gap_ev": {"r2scan": 3.976, "hse06": 5.058, "dielectric_dependent_pbe0": 5.878, "dielectric_dependent_pbe0_with_vibrations": 5.591}, "cations": {"Ga": {"anions_around": 4.5, "median_bond_angstrom": 1.885}, "Hf": {"anions_around": 6.458, "median_bond_angstrom": 2.113}}, "largest_force_left_ev_angstrom": 0.049, "structure_from_learned_potential": {"lattice_angstrom": [[11.364, 0.0, 0.0], [0.0, 11.364, 0.0], [0.0, 0.0, 11.364]], "sites_fractional": [["O", 0.9889, 0.4208, 0.1164], ["O", 0.1769, 0.7915, 0.8113], ["O", 0.9498, 0.7933, 0.8925], ["O", 0.2009, 0.5703, 0.2255], ["Hf", 0.5543, 0.2982, 0.7679], ["Hf", 0.4256, 0.1456, 0.3274], ["Ga", 0.4301, 0.5441, 0.4641], ["Hf", 0.582, 0.1959, 0.0414], ["O", 0.4232, 0.5313, 0.1573], ["O", 0.0486, 0.4987, 0.7068], ["O", 0.4227, 0.3191, 0.0425], ["Hf", 0.8494, 0.1884, 0.8883], ["O", 0.3084, 0.0503, 0.2294], ["O", 0.834, 0.8486, 0.6342], ["O", 0.461, 0.5349, 0.6154], ["Hf", 0.9928, 0.8284, 0.5181], ["Ga", 0.4007, 0.0413, 0.8495], ["O", 0.1251, 0.3622, 0.2755], ["O", 0.9005, 0.721, 0.4067], ["Ga", 0.9022, 0.8148, 0.262], ["O", 0.9434, 0.1591, 0.7339], ["Ga", 0.8818, 0.0723, 0.4027], ["O", 0.8953, 0.3676, 0.5927], ["Hf", 0.2851, 0.1262, 0.5903], ["O", 0.7876, 0.5854, 0.5547], ["O", 0.2922, 0.1202, 0.9414], ["Hf", 0.8783, 0.694, 0.0152], ["O", 0.5364, 0.6309, 0.9492], ["O", 0.6187, 0.7329, 0.6925], ["O", 0.5441, 0.0053, 0.3814], ["O", 0.5774, 0.5155, 0.3833], ["O", 0.1007, 0.0584, 0.1536], ["O", 0.7136, 0.7815, 0.9713], ["Ga", 0.0797, 0.4397, 0.9763], ["O", 0.6332, 0.7775, 0.4425], ["O", 0.5283, 0.1401, 0.88], ["O", 0.252, 0.838, 0.2946], ["O", 0.742, 0.1246, 0.0236], ["O", 0.0143, 0.1406, 0.3428], ["Hf", 0.0222, 0.2247, 0.1709], ["Hf", 0.3351, 0.6968, 0.2209], ["Hf", 0.0312, 0.5332, 0.2672], ["O", 0.1747, 0.7882, 0.5604], ["Hf", 0.8028, 0.4094, 0.1567], ["O", 0.3115, 0.9949, 0.7196], ["O", 0.5032, 0.7759, 0.2046], ["O", 0.0441, 0.4955, 0.4431], ["O", 0.7778, 0.1475, 0.5139], ["Hf", 0.7315, 0.6337, 0.3894], ["O", 0.3717, 0.2386, 0.7472], ["Hf", 0.5375, 0.7946, 0.0316], ["Ga", 0.7584, 0.2905, 0.6052], ["Hf", 0.3026, 0.3068, 0.9049], ["O", 0.8914, 0.3636, 0.8541], ["O", 0.1292, 0.3287, 0.8633], ["O", 0.377, 0.7133, 0.7699], ["O", 0.3386, 0.7404, 0.0502], ["Hf", 0.5145, 0.5967, 0.7588], ["Ga", 0.7776, 0.4787, 0.8592], ["O", 0.4365, 0.1424, 0.5205], ["Hf", 0.5244, 0.4685, 0.0217], ["Hf", 0.2852, 0.4087, 0.1719], ["O", 0.7765, 0.5307, 0.0191], ["Ga", 0.286, 0.8295, 0.6802], ["O", 0.2378, 0.9878, 0.4852], ["O", 0.4114, 0.8401, 0.5675], ["O", 0.8332, 0.5032, 0.2966], ["Hf", 0.1713, 0.3497, 0.4482], ["O", 0.6384, 0.9956, 0.6124], ["O", 0.5047, 0.1274, 0.17], ["O", 0.6245, 0.3795, 0.1608], ["Hf", 0.0343, 0.6763, 0.7965], ["Ga", 0.2976, 0.8198, 0.4496], ["O", 0.4427, 0.4336, 0.8528], ["O", 0.642, 0.3404, 0.9412], ["Ga", 0.6018, 0.1272, 0.5038], ["O", 0.9727, 0.1927, 0.0071], ["O", 0.3062, 0.4421, 0.4517], ["O", 0.5938, 0.2277, 0.368], ["Hf", 0.0241, 0.3204, 0.7197], ["Ga", 0.2439, 0.1035, 0.0917], ["Hf", 0.6326, 0.8875, 0.2873], ["Ga", 0.3086, 0.7742, 0.9032], ["Ga", 0.9481, 0.5307, 0.5724], ["Ga", 0.5724, 0.8476, 0.5783], ["O", 0.9673, 0.6701, 0.1756], ["O", 0.0298, 0.8901, 0.3474], ["O", 0.5977, 0.2906, 0.5929], ["O", 0.1537, 0.2611, 0.608], ["Ga", 0.5563, 0.3712, 0.312], ["O", 0.84, 0.6211, 0.805], ["O", 0.7977, 0.9595, 0.3207], ["Hf", 0.7784, 0.9444, 0.0065], ["O", 0.8529, 0.2565, 0.2115], ["O", 0.742, 0.7393, 0.2446], ["O", 0.7232, 0.2099, 0.749], ["O", 0.951, 0.0021, 0.5408], ["Ga", 0.7795, 0.7006, 0.6765], ["O", 0.3723, 0.6757, 0.3961], ["O", 0.435, 0.8968, 0.9205], ["O", 0.651, 0.4677, 0.7584], ["O", 0.402, 0.3219, 0.2788], ["Hf", 0.8161, 0.024, 0.6653], ["O", 0.2453, 0.1901, 0.4061], ["O", 0.98, 0.6884, 0.6278], ["Hf", 0.1557, 0.0164, 0.3257], ["O", 0.0213, 0.5851, 0.9472], ["O", 0.6302, 0.9342, 0.107], ["O", 0.8157, 0.0054, 0.8431], ["O", 0.8947, 0.8675, 0.1049], ["O", 0.2025, 0.2634, 0.0941], ["O", 0.2412, 0.4619, 0.0016]]}, "structure_after_r2scan": {"lattice_angstrom": [[11.188, 0.036, 0.035], [0.036, 11.123, -0.372], [0.035, -0.372, 11.667]], "sites_fractional": [["O", 0.9894, 0.4236, 0.1147], ["O", 0.1707, 0.7965, 0.8155], ["O", 0.9359, 0.8035, 0.9119], ["O", 0.1992, 0.5743, 0.2322], ["Hf", 0.5542, 0.2889, 0.7731], ["Hf", 0.4252, 0.1481, 0.3201], ["Ga", 0.4267, 0.5466, 0.4603], ["Hf", 0.5841, 0.1986, 0.0411], ["O", 0.4233, 0.5363, 0.1523], ["O", 0.0516, 0.5041, 0.7142], ["O", 0.4237, 0.3214, 0.0397], ["Hf", 0.8547, 0.1887, 0.8885], ["O", 0.3177, 0.0357, 0.2167], ["O", 0.826, 0.8491, 0.6227], ["O", 0.4682, 0.5404, 0.6064], ["Hf", 0.995, 0.8269, 0.5203], ["Ga", 0.4015, 0.0358, 0.8459], ["O", 0.1191, 0.3669, 0.2742], ["O", 0.921, 0.7046, 0.4012], ["Ga", 0.9061, 0.8173, 0.268], ["O", 0.9502, 0.1601, 0.736], ["Ga", 0.8907, 0.0713, 0.4117], ["O", 0.8928, 0.3708, 0.6065], ["Hf", 0.2875, 0.123, 0.6008], ["O", 0.7896, 0.5872, 0.5501], ["O", 0.2901, 0.1128, 0.9418], ["Hf", 0.8792, 0.6936, 0.0339], ["O", 0.5313, 0.634, 0.9453], ["O", 0.6146, 0.7366, 0.694], ["O", 0.5415, 0.0079, 0.3746], ["O", 0.5807, 0.5182, 0.3797], ["O", 0.1025, 0.0531, 0.1556], ["O", 0.7139, 0.7782, 0.9715], ["Ga", 0.0714, 0.4407, 0.9754], ["O", 0.6348, 0.7803, 0.4398], ["O", 0.5295, 0.1367, 0.8791], ["O", 0.2508, 0.8405, 0.3009], ["O", 0.7436, 0.1213, 0.0142], ["O", 0.0131, 0.1487, 0.3449], ["Hf", 0.0231, 0.2217, 0.1708], ["Hf", 0.3362, 0.7003, 0.2149], ["Hf", 0.0274, 0.5419, 0.2827], ["O", 0.1746, 0.7867, 0.5588], ["Hf", 0.8066, 0.4091, 0.1488], ["O", 0.3099, 0.9892, 0.7192], ["O", 0.5064, 0.7769, 0.1975], ["O", 0.0406, 0.4892, 0.4512], ["O", 0.7753, 0.1496, 0.5148], ["Hf", 0.7335, 0.6315, 0.3912], ["O", 0.3691, 0.2255, 0.7502], ["Hf", 0.5393, 0.8034, 0.031], ["Ga", 0.7533, 0.2949, 0.6111], ["Hf", 0.3002, 0.3, 0.9103], ["O", 0.898, 0.3693, 0.8643], ["O", 0.13, 0.3258, 0.8601], ["O", 0.369, 0.7061, 0.7715], ["O", 0.3258, 0.7508, 0.0524], ["Hf", 0.5144, 0.5952, 0.7542], ["Ga", 0.7776, 0.4833, 0.86], ["O", 0.4263, 0.1497, 0.5126], ["Hf", 0.526, 0.4736, 0.0165], ["Hf", 0.2827, 0.4108, 0.1714], ["O", 0.7699, 0.5355, 0.0205], ["Ga", 0.2822, 0.8188, 0.6826], ["O", 0.2352, 0.9909, 0.4853], ["O", 0.4095, 0.8304, 0.5712], ["O", 0.8345, 0.4992, 0.2934], ["Hf", 0.1677, 0.3421, 0.4412], ["O", 0.6292, 0.0018, 0.6101], ["O", 0.5086, 0.1335, 0.1659], ["O", 0.6249, 0.3757, 0.1533], ["Hf", 0.0239, 0.6838, 0.8049], ["Ga", 0.2978, 0.8216, 0.4517], ["O", 0.4409, 0.4286, 0.8538], ["O", 0.6469, 0.3394, 0.9378], ["Ga", 0.5959, 0.1295, 0.5001], ["O", 0.9772, 0.1858, 0.0054], ["O", 0.3001, 0.4423, 0.4557], ["O", 0.5915, 0.2332, 0.3709], ["Hf", 0.0289, 0.3211, 0.7179], ["Ga", 0.2478, 0.0941, 0.0902], ["Hf", 0.6377, 0.8861, 0.2821], ["Ga", 0.3045, 0.7758, 0.9062], ["Ga", 0.951, 0.532, 0.5814], ["Ga", 0.5722, 0.8462, 0.5781], ["O", 0.9749, 0.6726, 0.1799], ["O", 0.0284, 0.8962, 0.3559], ["O", 0.5907, 0.2846, 0.6019], ["O", 0.1547, 0.2582, 0.599], ["Ga", 0.5607, 0.3702, 0.3028], ["O", 0.8367, 0.6208, 0.7957], ["O", 0.8005, 0.9554, 0.3327], ["Hf", 0.795, 0.9389, 0.9966], ["O", 0.85, 0.2552, 0.201], ["O", 0.7488, 0.7309, 0.2469], ["O", 0.7282, 0.2066, 0.7469], ["O", 0.9529, 0.0053, 0.5469], ["Ga", 0.7774, 0.7037, 0.6756], ["O", 0.3744, 0.6756, 0.3869], ["O", 0.4347, 0.8959, 0.92], ["O", 0.6518, 0.4619, 0.7594], ["O", 0.4015, 0.3291, 0.2744], ["Hf", 0.8112, 0.0303, 0.6643], ["O", 0.244, 0.1853, 0.379], ["O", 0.982, 0.6966, 0.6372], ["Hf", 0.1631, 0.0158, 0.3216], ["O", 0.0167, 0.5912, 0.9486], ["O", 0.6433, 0.9353, 0.1117], ["O", 0.8205, 0.0035, 0.8343], ["O", 0.8916, 0.8718, 0.1175], ["O", 0.2041, 0.2576, 0.0954], ["O", 0.2351, 0.459, 0.0074]]}, "notes_on_the_results": {"known_limit": "Against 12 measured cases on GaN and SiC, ten of this method's conduction edges were within about 0.8 eV, as often high as low. MgO's was about 3 eV too low, and that of an oxide of Al and Ti 1.5 eV too high. So a change in the barrier for electrons between insulators was no better than predicting none. "}, "run_times": ["r²SCAN and HSE06 on the channel's crystal in our DFT code (4 atoms): 11 s on 16 vCPUs (Intel Xeon).", "melt, quench and vibrations of the glass with PET-MAD, 6 runs (112 atoms): 1,640 to 2,486 s each on 4 vCPUs (AMD EPYC).", "r²SCAN relaxation of the glass in our DFT code, 6 runs (112 atoms): 163 to 326 s each on 16 vCPUs (AMD EPYC, Intel Xeon).", "levels of the glass in our DFT code, once with HSE06 and twice with dielectric-dependent PBE0, 6 runs (112 atoms): 487 to 642 s each on 16 vCPUs (AMD EPYC).", "melt and quench of the insulator on the channel with PET-MAD, 10 runs (289 atoms): 769 to 1,496 s each on 16 vCPUs (AMD EPYC, Intel Xeon).", "r²SCAN relaxation of the stack in our DFT code, 10 runs (379 atoms): 390 to 1,091 s each on 16 vCPUs (AMD EPYC)."]}